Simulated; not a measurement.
{"formula": "Fe6Zn2B", "space_group": "Fm-3m", "property": "plasma frequency and Fermi velocity", "method": {"name": "r²SCAN", "program": "The DFT code and BoltzTraP2 26.3.1", "known_error": "In our tests on 28 metals, its plasma frequencies missed the measured ones by 13% in the median and were mostly too high, most of all in the magnets Fe and FeSn, at 1.7 and 2.6 times the measured."}, "notes": ["BoltzTraP2 interpolated the bands from 172 irreducible k-points. The sums over the Fermi surface are at 300 K, without spin–orbit coupling. The plasma frequency is Drude's, unscreened. All electrons are taken to have one mean free path λ, which isn't calculated. Correlations that make electrons heavier are left out.", "These are the figures of the magnetic order that is given, and can change much with that order.", "The remaining notes are on the crystal's structure and ground state.", "r²SCAN puts the magnetic metals Cr, Fe and Co too low in energy beside many of their compounds, so one that has been made can seem unstable, most of all where that element is among its competing phases.", "r²SCAN can give a metal moments that are too large, or that the real one lacks, and can choose the wrong order."], "values": {"plasma_frequency_eV": 4.26, "rms_fermi_velocity_1e5_m_per_s": 4.86, "resistivity_times_mean_free_path_1e-16_ohm_m2": 14.9, "spin_polarisation_of_current_percent": 79}, "structure": {"cell": {"a": 7.479}, "sites": [["Fe", "24e", 0.2646, 0, 0], ["Zn", "8c", 0.25, 0.25, 0.25], ["B", "4a", 0, 0, 0]], "relaxed_in": "r²SCAN", "starting_structure": "a calculated one from the Alexandria database"}, "ground_state": {"method": "r²SCAN", "program": "dft", "energy_above_hull_meV_per_atom": 129, "magnetic_order": "ferromagnetic"}, "notes_on_the_results": {"notes": ["The mean plasma frequency is 4.03 eV for the majority spin and 1.39 eV for the minority spin, which add in squares. In these sums the two spins have 0.20 and 0.14 states per eV and atom, with root-mean-square velocities of 6.01 and 2.45 × 10⁵ m/s. With one relaxation time, the current's spin polarisation is 79%, in favour of the majority spin."]}, "run_times": {"this_property": ["r²SCAN single point with band energies (9 atoms, 1,024 k-points, bands at 35 k-points, spin-polarised): 25 s on 4 vCPUs (Intel Xeon).", "r²SCAN single point with band energies, 4 runs (9 atoms, 1,024 k-points, spin-polarised): from 10 s (bands at 73 k-points) to 29 s (bands at 320 k-points) on 16 vCPUs, summing to 62 s.", "BoltzTraP2, band interpolation and Boltzmann transport, 3 runs (9 atoms): from 14 s (12 bands, 172 irreducible k-points) to 18 s (11 bands, 73 irreducible k-points) on 4 vCPUs (AMD EPYC), summing to 47 s.", "Together these used 21 vCPU-minutes."]}}